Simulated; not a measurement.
{"formula": "TmAu", "space_group": "Pm-3m", "property": "relaxed structure and ground state", "method": {"name": "r²SCAN+D3", "program": "our DFT code", "in_general": "The crystal is relaxed with density functional theory in our DFT code, a plane-wave PAW code, using r²SCAN+D3, with spin. That is r²SCAN, a meta-GGA functional, with the D3(BJ) correction for dispersion forces. DFT starts from a learned potential's guess (PET-MAD or PET-OMat) where that lies near the starting structure, and from the starting structure too where the guess goes far. A few collinear magnetic orders are tried wherever a moment survives, and the relaxation keeps the starting symmetry unless such an order lowers it. All this is at 0 K, for perfectly ordered crystals, without zero-point energy, spin–orbit coupling or a Hubbard U. D3 adds an attraction between pairs of atoms, whose strength goes by their elements and their numbers of neighbours. It is used with Becke–Johnson damping and without its three-body term. D4 has one, but its pair terms differ too, since they depend on charges and have other fitted numbers. In the binding between layers, chains or molecules, that difference outweighed the triples in about half of 38 crystals that we compared. For some elements the pairs' strength can change abruptly with the number of neighbours, which put steps of up to 75 meV per atom in the energies of their measured crystals as we scaled the cells. Such steps turned up with Cr, Mn, Fe, Co, Ni, Ge, Mo, Tc, Ru, Pd, In, Sn, W, Re, Tl and Pb, though seldom with some of them.", "caveats": ["Holding 4f in the core leaves false steps in formation energy. Beyond La's own error against measurement, our sesquioxides in plain r²SCAN are bound too weakly by 0.4 eV for each Pr, 0.25 for Nd and 0.1 for Sm, and too strongly by up to 0.1 for Tb to Er and 0.2 for Tm.", "The steps are smaller in alloys. The energy above competing phases mostly cancels these steps. A frozen 4f shell overstates the lanthanides' contraction. In our r²SCAN tests against measured cells, insulators' volumes were typically 2% too large with Pr or Nd and 1 to 2% too small with Dy to Tm, against 0.5% too large with Y, La or Lu.", "Our PAW files hold the 4f electrons of Tm in the core, as those of a trivalent ion, so its 4f moments and levels are left out unless a method treats that shell by name."]}, "notes": ["Tm is calculated as trivalent, with its 4f electrons held in the core, so their moment and levels are left out. Its PAW file is pslibrary's, regenerated by Quantum ESPRESSO 7.5's atomic code with an added f projector that was set by agreement with VASP.", "Holding 4f in the core leaves false steps in formation energy. Beyond La's own error against measurement, our sesquioxides in plain r²SCAN are bound too weakly by 0.4 eV for each Pr, 0.25 for Nd and 0.1 for Sm, and too strongly by up to 0.1 for Tb to Er and 0.2 for Tm. Gd's and Lu's, with 4f in the valence, are 0.15 and 0.2 too weak on that scale. The steps are smaller in alloys. The energy above competing phases mostly cancels these steps. A frozen 4f shell overstates the lanthanides' contraction. In our r²SCAN tests against measured cells, insulators' volumes were typically 2% too large with Pr or Nd and 1 to 2% too small with Dy to Tm, against 0.5% too large with Y, La or Lu."], "structure": {"cell": {"a": 3.501}, "sites": [["Tm", "1a", 0, 0, 0], ["Au", "1b", 0.5, 0.5, 0.5]], "relaxed_in": "r²SCAN+D3", "starting_structure": "a measured one from the Crystallography Open Database", "before_relaxation": {"space_group": "Pm-3m", "cell": {"a": 3.52}, "sites": [["Tm", "1a", 0, 0, 0], ["Au", "1b", 0.5, 0.5, 0.5]]}}, "values": {"volume_Å3_per_atom": 21.45, "density_g_per_cm3": 14.16, "formation_energy_eV_per_atom": -0.968, "band_gap_eV": 0.0, "magnetic_order_without_4f_moments": "none"}, "measured": ["Measured at an unlisted temperature: a = 3.520 Å (McMasters et al., Journal of the Less Common Metals, 1971; COD 1510316). The relaxed volume is 1.6% smaller."], "notes_on_the_results": {"notes": ["Relaxed TmAu: space group Pm-3m, 2 atoms in the primitive cell, 21.45 Å³ per atom, 14.16 g/cm³", "Neighbours: Tm has 8 Au at 3.03 Å and 6 Tm at 3.50 Å. Au has 8 Tm at 3.03 Å and 6 Au at 3.50 Å.", "Formation energy: −0.968 eV per atom, from hcp Tm (space group P6_3/mmc, with weak ferromagnetic 5d moments in r²SCAN+D3) and fcc Au (space group Fm-3m).", "Magnetism: no moments. No lower state came from starting with parallel spins. Tm's 4f moment is left out, since its 4f electrons are held in the core.", "Band gap (r²SCAN+D3): none, so it is a metal. The density of states at the Fermi level, averaged over about 0.1 eV, is 0.45 per eV per atom."]}, "run_times": {"this_calculation": ["Our DFT code, r²SCAN+D3 single point, 4 runs (2 atoms): from 5 s (256 k-points, spin-polarised) to 9 s (1,372 k-points, spin-polarised, light settings) on 4 vCPUs (Intel Xeon), summing to 28 s.", "Our DFT code, r²SCAN+D3 relaxation, 2 runs (2 atoms, 5 steps): 9 s (2,048 k-points) and 13 s (5,324 k-points) on 4 vCPUs (Intel Xeon).", "Our DFT code, r²SCAN+D3 single point with band energies (2 atoms, 11×11×11 k-mesh, bands at 176 k-points): 10 s on 4 vCPUs (Intel Xeon).", "s-dftd3, D3 dispersion energies at several volumes (2 atoms): 1 s on 4 vCPUs (Intel Xeon).", "Together these used 4.1 vCPU-minutes."]}}